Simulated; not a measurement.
{"formula": "Na3Li2I3Br2", "space_group": "I4/mmm", "property": "spin–orbit splittings at the band edges", "method": {"name": "r²SCAN with spin–orbit coupling", "program": "dft", "known_error": "In our tests on 11 semiconductors with no atom heavier than tellurium, r²SCAN's split-off energies were typically 5% under the measured ones (in Carrier and Wei, arXiv:cond-mat/0403409), while its gaps are usually too narrow, and its spin splittings have had only one test against measurement (Sakano et al., arXiv:1205.3005)."}, "notes": ["The bands, and so the gap, were made self-consistent with spin–orbit coupling, with no atom moved.", "The crystal has an inversion, which with time reversal keeps every level twofold, so no band's spins are split.", "The remaining notes are on the crystal's structure and ground state.", "The gap of a halide in r²SCAN+rVV10 is typically 25 to 35% too narrow, by our tests.", "With spin–orbit coupling a gap in r²SCAN+rVV10 is usually too narrow, so it needn't be nearer the real one than the gap without."], "caution": "Some of these results are doubtful; see the notes after them.", "structure": {"cell": {"a": 4.538, "c": 28.734}, "sites": [["Na", "2a", 0, 0, 0], ["Na", "4e", 0, 0, 0.392], ["Li", "4d", 0, 0.5, 0.25], ["I", "2b", 0, 0, 0.5], ["I", "4e", 0, 0, 0.1137], ["Br", "4e", 0, 0, 0.2884]], "relaxed_in": "r²SCAN+rVV10", "starting_structure": "a calculated one from the Alexandria database"}, "values": {"r²SCAN_gap_without_the_coupling_eV": 4.42, "r²SCAN_gap_with_the_coupling_eV": 4.1, "valence_top_at": "Γ", "conduction_bottom_at": "Γ", "valence_spin_splitting_meV": 0, "valence_spin_splitting_coefficient_α_eV_Å": 0, "conduction_spin_splitting_meV": 0, "conduction_spin_splitting_coefficient_α_eV_Å": 0}, "ground_state": {"method": "r²SCAN+rVV10", "program": "dft", "energy_above_hull_meV_per_atom": 37, "magnetic_order": "none"}, "notes_on_the_results": {"notes": ["Without the coupling, the valence edge at Γ has three levels within 84 meV. With it, the second pair of levels there lies 69 meV lower than the first, and the third 202 meV lower. The closest fit to one threefold level has a split-off energy of 152 meV. That doesn't count as a value, since without the coupling another level lies only 101 meV beyond them, and may be among those pairs.", "Without the coupling, the conduction edge isn't a threefold level that lies clear of the other bands, so it gets no split-off energy."]}, "run_times": {"this_property": ["r²SCAN single point, 2 runs (10 atoms): 8 s (49 k-points) and 11 s (128 k-points) on 4 vCPUs (Intel Xeon).", "r²SCAN single point with band energies, 4 runs (10 atoms, 49 k-points): from 8 s (bands at 4 k-points) to 16 s (bands at 49 k-points) on 4 vCPUs (Intel Xeon), summing to 41 s.", "r²SCAN+SOC single point with band energies (10 atoms, 49 k-points, with a search for the band edges over many further k-points): 19 s on 16 vCPUs (Intel Xeon).", "Together these used 9.1 vCPU-minutes."]}}